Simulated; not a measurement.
{"formula": "SrAg2MgF6", "space_group": "P2_1/c", "property": "lattice thermal conductivity", "of": {"temperature_K": 300}, "method": {"name": "the phonons' Boltzmann equation by relaxation times, with three-phonon and isotope scattering, and wave-like tunnelling between branches, on forces from r²SCAN", "program": "The DFT code and phono3py 4.13, with our own scripts for the force constants", "known_error": "In our tests near 300 K, some in PBEsol, crystals that were too anharmonic for this method or had imaginary modes came out at 0.3 to 4 times the measured value."}, "notes": ["Sr and Mg are ordered here on sites with like surroundings, over which a real sample may mix them at random. The conductivity is the ordered model's. Scattering by disorder is left out, so the disordered alloy's may be several times lower, above all where it mixes unlike masses.", "An element's sites are numbered in the order in which the structure lists them.", "Wavevectors q are in the reciprocal axes of the conventional cell.", "The remaining notes are on the crystal's structure and ground state.", "r²SCAN puts Cu's and Ag's filled d levels too high, so such a compound's gap is typically 1 to 2 eV too narrow, and can close."], "caution": "Some of these results are doubtful; see the notes after them.", "values": {"conductivity_W_per_m_K": null}, "structure": {"cell": {"a": 5.778, "b": 5.971, "c": 10.028, "beta": 124.09}, "sites": [["Ag", "4e", 0.2703, 0.0556, 0.7509], ["Sr", "2a", 0, 0, 0], ["Mg", "2d", 0.5, 0, 0.5], ["F", "4e", 0.1578, 0.0559, 0.2779], ["F", "4e", 0.2839, 0.6774, 0.0599], ["F", "4e", 0.4027, 0.2238, 0.0712]], "relaxed_in": "r²SCAN", "starting_structure": "a calculated one from the Alexandria database"}, "ground_state": {"method": "r²SCAN", "program": "dft", "energy_above_hull_meV_per_atom": 65, "magnetic_order": "none"}, "notes_on_the_results": {"notes": ["The conductivity isn't settled, since the fitted force constants give imaginary phonons, among them one of 12i cm⁻¹ at q = (1/2, 0, 0) (in the Brillouin zone of P2_1/c), with 40% of its kinetic energy on Ag, 38% on F (13% on F1 and 12% on F2) and 22% on Sr, so the crystal may be unstable at 0 K in this method, though the error from the fit or the k-points can be as large in a soft mode.", "With the imaginary modes simply left out, phono3py gives 0.72 W/(m K) at 300 K, as a mean over directions, with principal values from 0.71 to 0.74. That is by relaxation times and tunnelling, and without four-phonon scattering. It may be far off, and counts as no value. In our test in DFT, five real crystals with modes of up to 110i cm⁻¹ came out at 0.3 to 1.9 times their measured conductivities.", "Its harmonic spectrum, by frozen waves, leaves it unsettled whether any mode is imaginary. The lowest came out at 7i cm⁻¹ at q = (1/2, 0, 0)."]}, "run_times": {"this_property": ["Drawing of randomly displaced supercells: 2 s on 4 vCPUs (Intel Xeon).", "r²SCAN single point, 64 runs: from 7 s (80 atoms, 4 k-points) to 30 s (100 atoms, 2×2×2 k-mesh) on 16 vCPUs, summing to 14 min.", "r²SCAN single point, 10 runs: from 20 s to 29 s (both of those: 60 atoms, 4 k-points) on 4 vCPUs (Intel Xeon), summing to 4.0 min.", "r²SCAN DFPT permittivity and Born charges with their ground state (20 atoms, 60 k-points, further k-points of its own for the field's response): 38 s on 16 vCPUs (AMD EPYC).", "phono3py, harmonic phonons, after a fit of force constants to given forces (20 atoms, 315 q-points): 1.9 min on 16 vCPUs (AMD EPYC).", "phono3py, phonon Boltzmann transport by relaxation times with three-phonon scattering, after a fit of force constants to given forces (20 atoms, 315 q-points): 4.0 min on 16 vCPUs (AMD EPYC).", "Together these used 5.9 vCPU-hours."]}}